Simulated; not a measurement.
{"formula": "VW4O12", "space_group": "Fmmm", "property": "magnetic moments under pressure", "method": {"name": "r²SCAN+U (U = 1 eV on V and 3 eV on W), from cells of slightly less and more volume with the shape and atoms relaxed, at 0 K", "program": "dft", "known_error": "In our tests of r²SCAN on three strongly magnetic metals, the net moment's fall with pressure was within 12% of the measured one in two of them, but three times too small in YFe₂, and in 29 crystals whose d ln m/d ln V was 1 or more, another meta-GGA found no magnetic order in half, and typically differed by a factor of two in the rest."}, "notes": ["The values leave out spin–orbit coupling.", "The remaining notes are on the crystal's structure and ground state.", "The magnetic orders were compared without spin–orbit coupling, which is strong on W, and can change which is lowest.", "r²SCAN+U can choose the wrong magnetic order, or give one to a crystal that really has none.", "With a U, an order of the d orbitals can distort a crystal far more than it really does."], "caution": "The crystal's structure or ground state is in some doubt; see the notes after the results.", "values": {"log_moment_slope_with_log_volume": 0.64, "hydrostatic_bulk_modulus_GPa": 170}, "structure": {"cell": {"a": 7.252, "b": 10.361, "c": 11.047}, "sites": [["V", "4a", 0, 0, 0], ["W", "8d", 0.25, 0, 0.25], ["W", "8e", 0.25, 0.25, 0], ["O", "8h", 0, 0.3063, 0], ["O", "8i", 0, 0, 0.2993], ["O", "32p", 0.1804, 0.1213, 0.1158]], "relaxed_in": "r²SCAN+U (U = 1 eV on V and 3 eV on W)", "starting_structure": "a calculated one from the Alexandria database"}, "ground_state": {"method": "r²SCAN+U", "program": "dft", "energy_above_hull_meV_per_atom": 98, "magnetic_order": "antiferromagnetic", "kind_of_order_is_decided_in_this_method": false}, "notes_on_the_results": {"notes": ["With 2% less and more volume (steps of 0.02 in ln V), and the shape and atoms relaxed, in the same magnetic order, the pressure changes by +3.52 and −3.27 GPa, which is a bulk modulus of 170 GPa. Each 1% of volume changes a by 0.31%, b by 0.36% and c by 0.33%.", "The integral of the spin density's size, which is 0.31 μB per atom, changes by −1.25% when squeezed and by +1.32% when stretched, so d ln m/d ln V is 0.64.", "The remaining notes are on the crystal's structure and ground state.", "The crystal's relaxation began in space group I4/mmm with 17 atoms in the primitive cell, and didn't keep that symmetry.", "The magnetic order is undecided, since the lowest states are too close to rank with confidence.", "The crystal comes out as a metal with its U, which suits insulators: a U favours moments, and an order of charges or orbitals that would open a gap can be missed."]}, "run_times": {"this_property": ["r²SCAN+U relaxation in a fixed cell, 8 runs (34 atoms, 240 k-points, spin-polarised): from 82 s to 4.2 min (both of those: 3 steps) on 16 vCPUs, summing to 17 min."]}}